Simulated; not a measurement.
{"formula": "Y2PdZn5", "space_group": "Cmcm", "property": "relaxed structure and formation energy", "method": {"name": "r²SCAN", "program": "dft", "known_error": "On alloys and other crystals with few anions or none in our tests, it missed measured formation enthalpies by 0.05 eV per atom and volumes by 1.5% on average. Its competing phases and elements may have used any of our builds. Put on one zero, their energies agreed within 0.13 meV per atom in nine of ten, but about one magnetic run in fifty ended in another state."}, "notes": ["A learned potential took the relaxation's first steps, and DFT finished it. No distortion of lower symmetry was looked for, except any that an order of spins or orbitals brings, so the crystal may be unstable against one.", "The hull is built from a list of measured and predicted phases of these elements, in the same method. Most of those were relaxed by a learned potential and then loosely by DFT, which in a few left the potential's cell as it was.", "In our tests the cohesive energies of 22 transition metals missed by 0.4 eV per atom on average, and a compound carries its elements' errors in proportion.", "The states at the Fermi level are averaged over about 0.1 eV.", "A label such as Y1 counts that element's sites, in the structure's order.", "The formation energy is relative to hcp Y (ferromagnetic in r²SCAN, unlike the real metal; the moments lower that metal by about 40 meV per Y atom), fcc Pd (ferromagnetic in r²SCAN, unlike the real metal; the moments lower that metal by about 10 meV per Pd atom) and hcp Zn.", "Our list of phases has no other structure of this formula, so none was compared."], "values": {"formation_energy_eV_per_atom": -0.483, "energy_above_hull_meV_per_atom": 40, "cohesive_energy_eV_per_atom": 2.95, "band_gap_eV": 0.0, "states_at_fermi_level_per_eV_per_atom": 0.43, "unenhanced_sommerfeld_coefficient_mJ_per_K2_per_mol_of_atoms": 1.02, "density_g_per_cm3": 6.86, "volume_Å3_per_atom": 18.48, "magnetic_order": "none", "dimensions_of_bonding": 3, "is_polar": false, "nearest_neighbours_Å": {"Zn–Zn": 2.47, "Pd–Zn": 2.52, "Y–Zn": 2.99, "Y–Pd": 3.03}, "neighbours": {"Y1": "4 Pd at 3.16 Å and 10 Zn (4 at 3.17, 2 at 3.20 and 4 at 3.48 Å)", "Y2": "11 Zn at 2.99 to 3.26 Å and 2 Pd at 3.03 Å", "Pd": "3 Zn (1 at 2.52 and 2 at 2.57 Å) and 6 Y (2 at 3.03 and 4 at 3.16 Å)", "Zn1": "6 Zn (2 at 2.50 and 4 at 2.78 Å), 1 Pd at 2.52 Å and 5 Y (1 at 3.26 and 4 at 3.48 Å) [distorted cuboctahedron]", "Zn2": "6 Zn at 2.47 to 2.78 Å and 4 Y (2 at 3.08, 1 at 3.19 and 1 at 3.20 Å)", "Zn3": "4 Zn (2 at 2.47, 1 at 2.50 and 1 at 2.67 Å), 1 Pd at 2.57 Å and 4 Y (2 at 2.99 and 2 at 3.17 Å)"}, "shortest_distances_of_other_pairs_Å": {"Y–Y": 3.77}, "lowest_mixture_of_other_formulas": [{"formula": "YZn3", "space_group": "Pnma", "share_of_atoms": 0.625, "formation_energy_eV_per_atom": -0.407, "structure_is_from": "the Materials Project"}, {"formula": "YPdZn", "space_group": "Pnma", "share_of_atoms": 0.188, "formation_energy_eV_per_atom": -0.771, "structure_is_from": "the Materials Project"}, {"formula": "YPd2Zn3", "space_group": "P6/mmm", "share_of_atoms": 0.188, "formation_energy_eV_per_atom": -0.668, "structure_is_by_analogy": true}], "energy_above_that_mixture_meV_per_atom": 40}, "structure": {"cell": {"a": 4.156, "b": 15.981, "c": 8.905}, "sites": [["Y", "4a", 0, 0, 0], ["Y", "4c", 0, 0.1902, 0.25], ["Pd", "4c", 0, 0.5518, 0.25], ["Zn", "4c", 0, 0.3943, 0.25], ["Zn", "8f", 0, 0.1909, 0.6087], ["Zn", "8f", 0, 0.3507, 0.5202]], "relaxed_in": "r²SCAN", "before_relaxation": {"source": "a calculated one from the Alexandria database", "space_group": "Cmcm", "cell": {"a": 4.174, "b": 16.159, "c": 9.025}, "sites": [["Y", "4a", 0, 0, 0], ["Y", "4c", 0, 0.1886, 0.25], ["Pd", "4c", 0, 0.5505, 0.25], ["Zn", "4c", 0, 0.3928, 0.25], ["Zn", "8f", 0, 0.1927, 0.6085], ["Zn", "8f", 0, 0.3523, 0.5215]]}}, "notes_on_the_results": {"notes": ["No lower state came from starting with parallel or opposed spins."]}, "run_times": {"relaxation_and_ground_state": ["The learned potential PET-MAD, first guess at the structure, which DFT may not use (16 atoms): 14 s on 4 vCPUs (AMD EPYC).", "r²SCAN single point, 3 runs (16 atoms): from 26 s (108 k-points, light settings) to 35 s (40 k-points, spin-polarised) on 4 vCPUs (Intel Xeon), summing to 89 s.", "r²SCAN single point, 9 runs: from 12 s (16 atoms, 108 k-points, spin-polarised, light settings) to 69 s (32 atoms, 72 k-points, spin-polarised, light settings) on 16 vCPUs (Intel Xeon), summing to 4.5 min.", "r²SCAN relaxation, 2 runs (16 atoms): 19 s (144 k-points, 5 steps) and 24 s (288 k-points, 3 steps) on 16 vCPUs (Intel Xeon).", "r²SCAN single point with band energies (16 atoms, 160 k-points, bands at 168 k-points): 40 s on 16 vCPUs (Intel Xeon).", "Together these used 1.7 vCPU-hours."]}}